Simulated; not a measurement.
{"formula": "RaCoF6", "space_group": "C2/m", "property": "magnetic ground state among collinear orders", "method": {"name": "r²SCAN+U (U = 2.3 eV on Co)", "program": "dft", "known_error": "On oxides and halides with a U in our tests, it told rightly whether a magnet has a net moment or is an antiferromagnet in 158 of 184, missed measured ordered moments by 0.3 μB on average, and gave an order to 10 of 11 that really have none."}, "notes": ["The moments are spins alone, and a site's is that within a sphere whose radius is about 0.4 of its atom's shortest bond.", "The values with spin–orbit coupling rest on a further run, with no atom moved and the spins started along c. All the others leave it out.", "Nearly all the compounds of Ra from which the hull is built are copies of like elements' compounds, so a missing competing phase is likelier than usual.", "In our tests on five chlorides and bromides, the gap in r²SCAN with a U was up to 1.5 eV too narrow. We have tested no fluoride, whose gap may be several eV too narrow.", "With a U, an order of the d orbitals can distort a crystal far more than it really does."], "caution": "Some of these results are doubtful; see the notes after them.", "values": {"magnetic_order": "antiferromagnetic", "kind_of_order_is_decided_in_this_method": true, "net_moment_μB_per_formula_unit": 0.0, "site_moments_μB": {"Co": [0.9, -0.9]}, "with_spin_orbit": {"sizes_of_spin_moments_μB": {"Co": 0.9}}, "without_it_on_the_same_k_points": {"sizes_of_spin_moments_μB": {"Co": 0.9}}, "list_of_orders": [{"order": "the ground state's order (spins opposed in all of the Co–Co pairs at 4.88 Å and all at 4.94 Å)", "energy_meV_per_magnetic_atom": -0.7}, {"order": "spins opposed in all of the Co–Co pairs at 4.88 Å and half at 4.94 Å", "energy_meV_per_magnetic_atom": -0.7}, {"order": "spins opposed in all of the Co–Co pairs at 4.88 Å and none at 4.94 Å", "energy_meV_per_magnetic_atom": -0.7}, {"order": "spins opposed in half of the Co–Co pairs at 4.88 Å and half at 4.94 Å", "energy_meV_per_magnetic_atom": -0.5}, {"order": "parallel spins", "energy_meV_per_magnetic_atom": 0}]}, "structure": {"cell": {"a": 6.458, "b": 7.472, "c": 4.878, "beta": 102.74}, "sites": [["Ra", "2a", 0, 0, 0], ["Co", "2d", 0, 0.5, 0.5], ["F", "4i", 0.2403, 0, 0.5755], ["F", "8j", 0.0922, 0.3328, 0.7593]], "relaxed_in": "r²SCAN+U (U = 2.3 eV on Co)", "starting_structure": "a guess, made by putting other elements into another crystal's structure, with its cell estimated from like compounds, by learned potentials and a fit to DFT's volumes"}, "ground_state": {"method": "r²SCAN+U", "program": "dft", "energy_above_hull_meV_per_atom": 0}, "notes_on_the_results": {"notes": ["By their coarse meshes of k-points, the list's energies can be several meV off.", "The lowest orders that were compared lie within 1 meV per magnetic atom of each other, so in this method the crystal would order only below about 10 K, if at all, unless other pairs of spins couple more strongly.", "The crystal's structure is within 0.1 Å of space group R-3m.", "The crystal's relaxation began in space group R-3m with 8 atoms in the primitive cell, and didn't keep that symmetry.", "Spins are opposed in all of the Co–Co pairs at 4.88 Å and in all at 4.94 Å.", "This is the lowest state found from 12 collinear starts. The list's distances and energies, per Co, are from rougher runs with fewer k-points, on the structure relaxed from parallel spins. With the full k-points, and relaxed only where that promised a gain, this state lies 0.7 meV per Co below parallel spins. Relaxing this order promised next to no gain, so its structure is the one to which the parallel start relaxed. The list leaves out further states, from −0.2 up.", "The electrons with a U may settle in several states, and this is the lowest that a search found in this cell. The orbitals with a U have less symmetry than the starting structure, and the atoms were free to follow. With parallel spins, the high-spin state, with moments of up to 3.4 μB, lies 57 meV per atom higher."]}}